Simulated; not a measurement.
{"formula": "Ni4Pd2O9", "space_group": "P-3c1", "property": "plasma frequency and Fermi velocity", "method": {"name": "r²SCAN+U (U = 2.4 eV on Ni)", "program": "The DFT code and BoltzTraP2 26.3.1", "known_error": "In our tests on 28 metals, its plasma frequencies missed the measured ones by 13% in the median and were mostly too high, most of all in the magnets Fe and FeSn, at 1.7 and 2.6 times the measured."}, "notes": ["BoltzTraP2 interpolated the bands from 619 irreducible k-points. The sums over the Fermi surface are at 300 K, without spin–orbit coupling. The plasma frequency is Drude's, unscreened. All electrons are taken to have one mean free path λ, which isn't calculated. Correlations that make electrons heavier are left out.", "These figures depend on the U, and this method can leave a real Mott insulator metallic.", "These are the figures of the magnetic order that is given, and can change much with that order.", "The remaining notes are on the crystal's structure and ground state.", "r²SCAN+U can choose the wrong magnetic order, or give one to a crystal that really has none."], "caution": "The crystal's structure or ground state is in some doubt; see the notes after the results.", "structure": {"cell": {"a": 5.017, "c": 13.597}, "sites": [["Ni", "4d", "1/3", "2/3", 0.013], ["Ni", "4d", "1/3", "2/3", 0.3176], ["Pd", "4c", 0, 0, 0.1499], ["O", "6f", 0.301, 0, 0.25], ["O", "12g", 0.0235, 0.3646, 0.9181]], "relaxed_in": "r²SCAN+U (U = 2.4 eV on Ni)", "starting_structure": "a calculated one from the Alexandria database"}, "values": {"plasma_frequency_eV": 1.02, "rms_fermi_velocity_1e5_m_per_s": 1.38, "resistivity_times_mean_free_path_1e-16_ohm_m2": 69.1, "lowest_plasma_frequency_eV": 1.01, "highest_plasma_frequency_eV": 1.02, "resistivity_times_mean_free_path_along_best_axis_1e-16_ohm_m2": 67.7, "resistivity_times_mean_free_path_along_worst_axis_1e-16_ohm_m2": 71.9, "spin_polarisation_of_current_percent": 100}, "ground_state": {"method": "r²SCAN+U", "program": "dft", "energy_above_hull_meV_per_atom": 40, "magnetic_order": "ferromagnetic", "kind_of_order_is_decided_in_this_method": false}, "notes_on_the_results": {"notes": ["The plasma frequency is 1.01 eV in the ab plane and 1.02 along c, with a root mean square of 1.02.", "The resistivity times λ is 67.7 × 10⁻¹⁶ Ω m² in the ab plane and 71.9 along c, with a harmonic mean of 69.1.", "The mean plasma frequency is 1.02 eV for the majority spin and 0.00 eV for the minority spin, which add in squares. In these sums the two spins have 0.21 and 0.00 states per eV and atom. With one relaxation time, the current's spin polarisation is 100%, in favour of the majority spin.", "The remaining notes are on the crystal's structure and ground state.", "The magnetic order is undecided, since the lowest states are too close to rank with confidence.", "The Ni ions lie on a symmetry axis and, by a rough count from the net moment, may have their d level partly filled, and no run started from a Jahn–Teller distortion that alternates from ion to ion. So r²SCAN+U could have missed a gap that needs such a distortion, or an order of the orbitals or charges.", "The ground state's Fermi level lies about 0.4 eV below a gap of about 0.7 eV, with 4 holes between them for every 30 atoms.", "The crystal comes out as a metal with its U, which suits insulators: a U favours moments, and an order of charges or orbitals that would open a gap can be missed."]}, "run_times": {"this_property": ["r²SCAN+U single point with band energies, 12 runs (30 atoms, 400 k-points, spin-polarised): from 39 s (bands at 31 k-points) to 2.4 min (bands at 160 k-points) on 16 vCPUs (Intel Xeon), summing to 21 min.", "BoltzTraP2, band interpolation and Boltzmann transport, 4 runs (30 atoms, 9 bands): from 4 s (31 irreducible k-points) to 7 s (619 irreducible k-points) on 4 vCPUs (AMD EPYC), summing to 20 s.", "Together these used 5.7 vCPU-hours."]}}